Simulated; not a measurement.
{"material": "AlAs₀.₅Sb₀.₅/MgS₀.₇₅Te₀.₂₅ on InP(110)", "family": "junctions between semiconductors of different families", "design": {"substrate": "InP", "face": "110", "first": "AlAs0.5Sb0.5", "second": "MgS0.75Te0.25"}, "junction": "AlAs₀.₅Sb₀.₅/MgS₀.₇₅Te₀.₂₅ on InP(110)", "substrate": "InP", "face": "110", "method": "VASP. Each layer is strained to the substrate's lattice and relaxed in r²SCAN+rVV10. Its band edges are HSE06's, plus the shift that spin–orbit coupling gives the valence edge in r²SCAN. A superlattice of the two, relaxed in r²SCAN, lines them up. An alloy's conduction edge is the centre of its lowest unfolded valley. Its valence edge comes from the centre of its cell's three top levels, split again by the standard three-band formula, with its parents' calculated splitting under this strain and the cell's own strength of spin–orbit coupling.", "check_against_measurements": {"summary": "Against 14 measured junctions between families, the barrier for holes missed by 0.38 eV on average and by up to 0.75. Ten have germanium or its tin alloy as one side, six of them from one laboratory, and all ten steps came out too large in size. Only two join a III–V to a II–VI, and both came out about 0.2 eV too small. The other two, with silicon and copper chloride, came out 0.6 eV too small, and silicon-rich layers were left out of these rules after that was seen. Ten were measured on (001), where the offset depends on the interface's make-up, and all were calculated on (110). Barriers for electrons missed by 0.34 on average, their changes were no better than predicting none, and the gaps weren't scored.", "properties": {"barrier for holes": {"bar": "missed, with values 0.38 eV off on average against a bar of 0.34, though its error in a change is 0.17 where predicting no change has 0.49", "least_change_taken_as_resolved": "0.65 eV"}}, "failed": {"barrier for electrons": "an error in a change of 0.34 eV, against a bar of 0.17 and 0.33 for predicting no change"}}, "limits": "The atoms are at rest and the interfaces abrupt. Each layer is taken as coherent and uniform, whether or not it could be grown so. This method's gaps are mostly too small, by up to about 0.3 eV in cubic III–V compounds, 0.5 in cubic II–VI ones and 0.9 in ZnO, so it can close a narrow gap that is really open. Real interfaces between families mix and dope each other, which is left out. Against the centre of the top levels in cells of 256 atoms, in r²SCAN without spin–orbit coupling, an alloy's valence edge was mostly within 0.04 eV, but up to 0.12 too low in alloys of very unlike anions, whose highest, partly localised level lay up to 0.18 above it. The small cell also mixes the valleys, so the conduction edge can lie 0.3 eV above the cell's lowest level, and is then uncertain by about 0.1.", "definition": "A barrier is the step in energy that a carrier meets in passing from the first layer into the second, as the mean of the superlattice's two interfaces. For electrons it is the second layer's conduction edge less the first's, and for holes the first layer's valence edge less the second's.", "barriers_eV": {"HSE06": {"electrons": -0.045, "holes": 1.536}, "HSE06 with spin–orbit coupling": {"electrons": -0.045, "holes": 1.551}}, "alignment_as_calculated": "of type II, with electrons in the second layer and holes in the first, whose edges lie 1.47 eV apart, though its smaller barrier is near enough to zero for the method's error to change the type", "first_layer": {"material": "AlAs0.5Sb0.5", "cell": "one special quasirandom structure of 32 atoms", "unstrained_a_by_Vegards_law_A": 5.915, "mean_strain_in_plane_percent": -0.51, "strain_along_growth_axis_percent": 0.29, "mean_tensile_stress_in_plane_GPa": -0.6, "mean_bond_lengths_A": {"Al–As": 2.477, "Al–Sb": 2.639}, "band_gap_eV": {"HSE06": 1.669, "HSE06 with spin–orbit coupling": 1.52}, "HSE06_valleys_above_conduction_edge_eV": {"X": [0.08, 0.08, 0.0], "Δ": [0.17, 0.17, 0.08], "L": [0.54, 0.55, 0.47, 0.47], "Γ": [0.59]}, "splitting_of_top_two_valence_bands_from_its_parents_under_this_strain_eV": 0.043, "small_cells_own_highest_level_above_the_valence_edge_eV": 0.042, "structure_before_relaxing": {"cell_A": [[8.323, 0.0, 0.0], [0.0, 11.77, 0.0], [0.0, 0.0, 8.391]], "symbols": ["Al", "As", "Al", "As", "Al", "As", "Al", "As", "Al", "Sb", "Al", "As", "Al", "As", "Al", "Sb", "Al", "Sb", "Al", "As", "Al", "As", "Al", "Sb", "Al", "Sb", "Al", "Sb", "Al", "Sb", "Al", "Sb"], "positions_A": [[0.0, 0.0, 1.049], [0.0, 1.471, 3.146], [2.081, 2.942, 3.146], [2.081, 4.414, 1.049], [0.0, 0.0, 5.244], [0.0, 1.471, 7.342], [2.081, 2.942, 7.342], [2.081, 4.414, 5.244], [0.0, 5.885, 1.049], [0.0, 7.356, 3.146], [2.081, 8.828, 3.146], [2.081, 10.299, 1.049], [0.0, 5.885, 5.244], [0.0, 7.356, 7.342], [2.081, 8.828, 7.342], [2.081, 10.299, 5.244], [4.161, 0.0, 1.049], [4.161, 1.471, 3.146], [6.242, 2.942, 3.146], [6.242, 4.414, 1.049], [4.161, 0.0, 5.244], [4.161, 1.471, 7.342], [6.242, 2.942, 7.342], [6.242, 4.414, 5.244], [4.161, 5.885, 1.049], [4.161, 7.356, 3.146], [6.242, 8.828, 3.146], [6.242, 10.299, 1.049], [4.161, 5.885, 5.244], [4.161, 7.356, 7.342], [6.242, 8.828, 7.342], [6.242, 10.299, 5.244]]}, "structure_after_relaxing": {"cell_A": [[8.323, 0.0, 0.0], [0.0, 11.77, 0.0], [0.0, 0.0, 8.389]], "symbols": ["Al", "As", "Al", "As", "Al", "As", "Al", "As", "Al", "Sb", "Al", "As", "Al", "As", "Al", "Sb", "Al", "Sb", "Al", "As", "Al", "As", "Al", "Sb", "Al", "Sb", "Al", "Sb", "Al", "Sb", "Al", "Sb"], "positions_A": [[0.104, 0.119, 1.038], [0.042, 1.523, 3.105], [1.974, 3.043, 3.14], [2.047, 4.349, 1.019], [0.01, 0.232, 5.245], [0.03, 1.529, 7.374], [2.067, 2.946, 7.354], [2.033, 4.336, 5.28], [0.011, 5.772, 0.945], [0.038, 7.294, 3.118], [2.074, 8.952, 3.017], [2.036, 10.363, 0.999], [0.116, 5.88, 5.362], [0.05, 7.286, 7.385], [1.968, 8.831, 7.454], [2.047, 10.346, 5.275], [4.043, 0.012, 0.932], [4.137, 1.519, 3.117], [6.364, 2.946, 3.024], [6.283, 4.355, 1.006], [4.159, 0.127, 5.377], [4.125, 1.543, 7.389], [6.248, 2.848, 7.448], [6.271, 4.358, 5.268], [4.159, 5.66, 1.039], [4.116, 7.294, 3.106], [6.24, 8.832, 3.148], [6.27, 10.354, 1.01], [4.028, 5.767, 5.245], [4.13, 7.301, 7.374], [6.371, 8.709, 7.347], [6.282, 10.355, 5.289]]}}, "second_layer": {"material": "MgS0.75Te0.25", "cell": "one special quasirandom structure of 32 atoms", "unstrained_a_by_Vegards_law_A": 5.848, "mean_strain_in_plane_percent": 0.63, "strain_along_growth_axis_percent": -0.55, "mean_tensile_stress_in_plane_GPa": 0.8, "mean_bond_lengths_A": {"Mg–S": 2.48, "Mg–Te": 2.738}, "band_gap_eV": {"HSE06": 3.16, "HSE06 with spin–orbit coupling": 3.026}, "HSE06_valleys_above_conduction_edge_eV": {"Γ": [0.0], "X": [0.45, 0.45, 0.42], "Δ": [0.63, 0.64, 0.61], "L": [1.52, 1.51, 1.55, 1.55]}, "splitting_of_top_two_valence_bands_from_its_parents_under_this_strain_eV": 0.041, "small_cells_own_highest_level_above_the_valence_edge_eV": 0.31, "structure_before_relaxing": {"cell_A": [[8.323, 0.0, 0.0], [0.0, 11.77, 0.0], [0.0, 0.0, 8.239]], "symbols": ["Mg", "S", "Mg", "S", "Mg", "S", "Mg", "S", "Mg", "S", "Mg", "S", "Mg", "Te", "Mg", "S", "Mg", "S", "Mg", "S", "Mg", "Te", "Mg", "Te", "Mg", "S", "Mg", "S", "Mg", "Te", "Mg", "S"], "positions_A": [[0.0, 0.0, 1.03], [0.0, 1.471, 3.09], [2.081, 2.942, 3.09], [2.081, 4.414, 1.03], [0.0, 0.0, 5.149], [0.0, 1.471, 7.209], [2.081, 2.942, 7.209], [2.081, 4.414, 5.149], [0.0, 5.885, 1.03], [0.0, 7.356, 3.09], [2.081, 8.828, 3.09], [2.081, 10.299, 1.03], [0.0, 5.885, 5.149], [0.0, 7.356, 7.209], [2.081, 8.828, 7.209], [2.081, 10.299, 5.149], [4.161, 0.0, 1.03], [4.161, 1.471, 3.09], [6.242, 2.942, 3.09], [6.242, 4.414, 1.03], [4.161, 0.0, 5.149], [4.161, 1.471, 7.209], [6.242, 2.942, 7.209], [6.242, 4.414, 5.149], [4.161, 5.885, 1.03], [4.161, 7.356, 3.09], [6.242, 8.828, 3.09], [6.242, 10.299, 1.03], [4.161, 5.885, 5.149], [4.161, 7.356, 7.209], [6.242, 8.828, 7.209], [6.242, 10.299, 5.149]]}, "structure_after_relaxing": {"cell_A": [[8.323, 0.0, 0.0], [0.0, 11.77, 0.0], [0.0, 0.0, 8.225]], "symbols": ["Mg", "S", "Mg", "S", "Mg", "S", "Mg", "S", "Mg", "S", "Mg", "S", "Mg", "Te", "Mg", "S", "Mg", "S", "Mg", "S", "Mg", "Te", "Mg", "Te", "Mg", "S", "Mg", "S", "Mg", "Te", "Mg", "S"], "positions_A": [[0.016, -0.007, 1.067], [0.029, 1.435, 3.054], [2.081, 2.832, 3.083], [2.059, 4.361, 1.123], [0.0, 0.033, 5.088], [0.05, 1.404, 7.219], [1.908, 3.09, 7.2], [2.06, 4.358, 5.055], [0.001, 5.749, 1.253], [0.023, 7.415, 3.06], [2.06, 8.82, 3.038], [2.05, 10.37, 1.127], [0.174, 5.924, 4.977], [0.024, 7.411, 7.265], [2.079, 9.209, 7.197], [2.042, 10.359, 5.016], [4.156, -0.143, 1.202], [4.135, 1.426, 3.059], [6.242, 2.708, 2.919], [6.265, 4.359, 1.105], [4.162, -0.133, 4.942], [4.113, 1.421, 7.2], [6.417, 2.886, 7.367], [6.259, 4.372, 5.076], [4.16, 5.739, 1.198], [4.129, 7.41, 3.042], [6.249, 8.775, 3.085], [6.277, 10.356, 1.138], [3.985, 5.902, 4.972], [4.14, 7.424, 7.238], [6.244, 9.161, 7.196], [6.28, 10.355, 5.032]]}}, "superlattice_before_relaxing": {"cell_A": [[8.323, 0.0, 0.0], [0.0, 11.77, 0.0], [0.0, 0.0, 33.228]], "symbols": ["Al", "As", "Al", "As", "Al", "As", "Al", "As", "Al", "Sb", "Al", "As", "Al", "As", "Al", "Sb", "Al", "Sb", "Al", "As", "Al", "As", "Al", "Sb", "Al", "Sb", "Al", "Sb", "Al", "Sb", "Al", "Sb", "Al", "As", "Al", "As", "Al", "As", "Al", "As", "Al", "Sb", "Al", "As", "Al", "As", "Al", "Sb", "Al", "Sb", "Al", "As", "Al", "As", "Al", "Sb", "Al", "Sb", "Al", "Sb", "Al", "Sb", "Al", "Sb", "Mg", "S", "Mg", "S", "Mg", "S", "Mg", "S", "Mg", "S", "Mg", "S", "Mg", "Te", "Mg", "S", "Mg", "S", "Mg", "S", "Mg", "Te", "Mg", "Te", "Mg", "S", "Mg", "S", "Mg", "Te", "Mg", "S", "Mg", "S", "Mg", "S", "Mg", "S", "Mg", "S", "Mg", "S", "Mg", "S", "Mg", "Te", "Mg", "S", "Mg", "S", "Mg", "S", "Mg", "Te", "Mg", "Te", "Mg", "S", "Mg", "S", "Mg", "Te", "Mg", "S"], "positions_A": [[0.104, 0.119, 1.038], [0.042, 1.523, 3.105], [1.974, 3.043, 3.14], [2.047, 4.349, 1.019], [0.01, 0.232, 5.245], [0.03, 1.529, 7.374], [2.067, 2.946, 7.354], [2.033, 4.336, 5.28], [0.011, 5.772, 0.945], [0.038, 7.294, 3.118], [2.074, 8.952, 3.017], [2.036, 10.363, 0.999], [0.116, 5.88, 5.362], [0.05, 7.286, 7.385], [1.968, 8.831, 7.454], [2.047, 10.346, 5.275], [4.043, 0.012, 0.932], [4.137, 1.519, 3.117], [6.364, 2.946, 3.024], [6.283, 4.355, 1.006], [4.159, 0.127, 5.377], [4.125, 1.543, 7.389], [6.248, 2.848, 7.448], [6.271, 4.358, 5.268], [4.159, 5.66, 1.039], [4.116, 7.294, 3.106], [6.24, 8.832, 3.148], [6.27, 10.354, 1.01], [4.028, 5.767, 5.245], [4.13, 7.301, 7.374], [6.371, 8.709, 7.347], [6.282, 10.355, 5.289], [0.104, 0.119, 9.427], [0.042, 1.523, 11.495], [1.974, 3.043, 11.53], [2.047, 4.349, 9.408], [0.01, 0.232, 13.635], [0.03, 1.529, 15.764], [2.067, 2.946, 15.744], [2.033, 4.336, 13.669], [0.011, 5.772, 9.334], [0.038, 7.294, 11.508], [2.074, 8.952, 11.406], [2.036, 10.363, 9.388], [0.116, 5.88, 13.751], [0.05, 7.286, 15.774], [1.968, 8.831, 15.843], [2.047, 10.346, 13.664], [4.043, 0.012, 9.321], [4.137, 1.519, 11.506], [6.364, 2.946, 11.413], [6.283, 4.355, 9.396], [4.159, 0.127, 13.766], [4.125, 1.543, 15.778], [6.248, 2.848, 15.837], [6.271, 4.358, 13.658], [4.159, 5.66, 9.428], [4.116, 7.294, 11.495], [6.24, 8.832, 11.538], [6.27, 10.354, 9.399], [4.028, 5.767, 13.635], [4.13, 7.301, 15.764], [6.371, 8.709, 15.737], [6.282, 10.355, 13.678], [0.016, 11.763, 17.846], [0.029, 1.435, 19.833], [2.081, 2.832, 19.861], [2.059, 4.361, 17.902], [0.0, 0.033, 21.867], [0.05, 1.404, 23.998], [1.908, 3.09, 23.979], [2.06, 4.358, 21.834], [0.001, 5.749, 18.031], [0.023, 7.415, 19.839], [2.06, 8.82, 19.816], [2.05, 10.37, 17.906], [0.174, 5.924, 21.755], [0.024, 7.411, 24.043], [2.079, 9.209, 23.975], [2.042, 10.359, 21.795], [4.156, 11.627, 17.98], [4.135, 1.426, 19.838], [6.242, 2.708, 19.698], [6.265, 4.359, 17.884], [4.162, 11.637, 21.72], [4.113, 1.421, 23.979], [6.417, 2.886, 24.146], [6.259, 4.372, 21.855], [4.16, 5.739, 17.977], [4.129, 7.41, 19.821], [6.249, 8.775, 19.863], [6.277, 10.356, 17.917], [3.985, 5.902, 21.751], [4.14, 7.424, 24.016], [6.244, 9.161, 23.975], [6.28, 10.355, 21.811], [0.016, 11.763, 26.071], [0.029, 1.435, 28.057], [2.081, 2.832, 28.086], [2.059, 4.361, 26.126], [0.0, 0.033, 30.091], [0.05, 1.404, 32.223], [1.908, 3.09, 32.204], [2.06, 4.358, 30.059], [0.001, 5.749, 26.256], [0.023, 7.415, 28.063], [2.06, 8.82, 28.041], [2.05, 10.37, 26.13], [0.174, 5.924, 29.98], [0.024, 7.411, 32.268], [2.079, 9.209, 32.2], [2.042, 10.359, 30.019], [4.156, 11.627, 26.205], [4.135, 1.426, 28.062], [6.242, 2.708, 27.923], [6.265, 4.359, 26.108], [4.162, 11.637, 29.945], [4.113, 1.421, 32.203], [6.417, 2.886, 32.371], [6.259, 4.372, 30.08], [4.16, 5.739, 26.201], [4.129, 7.41, 28.045], [6.249, 8.775, 28.088], [6.277, 10.356, 26.141], [3.985, 5.902, 29.975], [4.14, 7.424, 32.241], [6.244, 9.161, 32.199], [6.28, 10.355, 30.035]]}, "superlattice_after_relaxing": {"cell_A": [[8.323, 0.0, 0.0], [0.0, 11.77, 0.0], [0.0, 0.0, 33.228]], "symbols": ["Al", "As", "Al", "As", "Al", "As", "Al", "As", "Al", "Sb", "Al", "As", "Al", "As", "Al", "Sb", "Al", "Sb", "Al", "As", "Al", "As", "Al", "Sb", "Al", "Sb", "Al", "Sb", "Al", "Sb", "Al", "Sb", "Al", "As", "Al", "As", "Al", "As", "Al", "As", "Al", "Sb", "Al", "As", "Al", "As", "Al", "Sb", "Al", "Sb", "Al", "As", "Al", "As", "Al", "Sb", "Al", "Sb", "Al", "Sb", "Al", "Sb", "Al", "Sb", "Mg", "S", "Mg", "S", "Mg", "S", "Mg", "S", "Mg", "S", "Mg", "S", "Mg", "Te", "Mg", "S", "Mg", "S", "Mg", "S", "Mg", "Te", "Mg", "Te", "Mg", "S", "Mg", "S", "Mg", "Te", "Mg", "S", "Mg", "S", "Mg", "S", "Mg", "S", "Mg", "S", "Mg", "S", "Mg", "S", "Mg", "Te", "Mg", "S", "Mg", "S", "Mg", "S", "Mg", "Te", "Mg", "Te", "Mg", "S", "Mg", "S", "Mg", "Te", "Mg", "S"], "positions_A": [[0.1, 0.243, 1.127], [0.035, 1.702, 3.157], [1.974, 3.213, 3.234], [2.042, 4.45, 1.1], [0.007, 0.388, 5.296], [0.027, 1.69, 7.431], [2.066, 3.11, 7.444], [2.033, 4.506, 5.373], [0.009, 5.824, 1.169], [0.034, 7.459, 3.235], [2.057, 9.112, 3.086], [2.016, 10.512, 1.088], [0.114, 6.042, 5.47], [0.051, 7.46, 7.48], [1.97, 9.003, 7.539], [2.047, 10.505, 5.35], [4.041, 0.055, 1.2], [4.14, 1.707, 3.246], [6.359, 3.13, 3.128], [6.277, 4.479, 1.099], [4.158, 0.282, 5.477], [4.126, 1.706, 7.479], [6.247, 3.015, 7.534], [6.266, 4.533, 5.369], [4.149, 5.754, 1.124], [4.114, 7.466, 3.128], [6.248, 8.999, 3.183], [6.282, 10.481, 1.019], [4.026, 5.944, 5.293], [4.131, 7.473, 7.431], [6.372, 8.885, 7.436], [6.279, 10.508, 5.351], [0.099, 0.288, 9.489], [0.047, 1.7, 11.546], [1.978, 3.225, 11.627], [2.048, 4.521, 9.497], [0.011, 0.415, 13.677], [0.018, 1.636, 15.814], [2.074, 3.021, 15.789], [2.029, 4.519, 13.786], [0.011, 5.943, 9.422], [0.043, 7.467, 11.589], [2.076, 9.127, 11.496], [2.036, 10.534, 9.475], [0.11, 6.083, 13.845], [0.025, 7.451, 15.877], [1.987, 8.901, 15.873], [2.05, 10.523, 13.759], [4.045, 0.181, 9.407], [4.137, 1.696, 11.578], [6.365, 3.119, 11.492], [6.283, 4.526, 9.478], [4.161, 0.312, 13.831], [4.146, 1.659, 15.863], [6.25, 2.96, 15.83], [6.276, 4.55, 13.726], [4.16, 5.835, 9.492], [4.112, 7.46, 11.57], [6.239, 8.995, 11.673], [6.268, 10.513, 9.514], [4.033, 5.953, 13.725], [4.158, 7.426, 15.888], [6.357, 8.882, 15.895], [6.284, 10.533, 13.825], [0.017, 11.629, 17.744], [0.037, 1.243, 19.784], [2.078, 2.652, 19.759], [2.063, 4.239, 17.815], [0.003, -0.122, 21.828], [0.042, 1.248, 23.944], [1.913, 2.896, 23.89], [2.053, 4.171, 21.738], [0.007, 5.713, 17.795], [0.029, 7.255, 19.736], [2.066, 8.658, 19.784], [2.059, 10.194, 17.811], [0.172, 5.742, 21.631], [0.02, 7.232, 23.921], [2.084, 9.018, 23.899], [2.043, 10.204, 21.737], [4.155, 11.584, 17.692], [4.13, 1.232, 19.703], [6.249, 2.5, 19.582], [6.268, 4.23, 17.793], [4.162, 11.486, 21.614], [4.123, 1.249, 23.893], [6.415, 2.743, 24.054], [6.256, 4.185, 21.731], [4.165, 5.628, 17.947], [4.127, 7.255, 19.836], [6.256, 8.604, 19.831], [6.272, 10.171, 17.85], [3.976, 5.709, 21.721], [4.153, 7.247, 23.968], [6.25, 8.994, 23.879], [6.282, 10.207, 21.737], [0.028, 11.604, 26.008], [0.031, 1.256, 28.015], [2.07, 2.668, 27.975], [2.052, 4.193, 26.021], [0.004, -0.123, 30.078], [0.073, 1.325, 32.23], [1.903, 3.028, 32.137], [2.051, 4.191, 29.93], [0.0, 5.594, 26.144], [0.021, 7.249, 27.973], [2.059, 8.654, 27.982], [2.048, 10.189, 26.052], [0.169, 5.737, 29.872], [0.048, 7.257, 32.156], [2.079, 9.108, 32.158], [2.042, 10.204, 29.951], [4.148, 11.453, 26.129], [4.126, 1.261, 27.986], [6.244, 2.528, 27.855], [6.268, 4.186, 26.035], [4.151, 11.498, 29.892], [4.099, 1.361, 32.127], [6.425, 2.803, 32.383], [6.262, 4.187, 30.008], [4.158, 5.555, 26.139], [4.134, 7.241, 27.982], [6.26, 8.62, 27.953], [6.282, 10.201, 26.027], [3.983, 5.698, 29.885], [4.112, 7.245, 32.144], [6.242, 8.96, 31.959], [6.274, 10.22, 29.866]]}, "run_times": ["r²SCAN+rVV10 relaxation of a strained layer in VASP, 2 runs (32 atoms): 1,079 to 4,134 s each on 16 vCPUs (AMD EPYC).", "r²SCAN and HSE06 levels of a strained layer in VASP, 2 runs (32 atoms): 779 to 1,177 s each on 16 vCPUs (AMD EPYC).", "r²SCAN levels of a strained layer, without and with spin–orbit coupling, in VASP, 2 runs (32 atoms): 424 to 549 s each on 16 vCPUs (AMD EPYC).", "r²SCAN relaxation of the superlattice in VASP (128 atoms): 2,692 s on 60 vCPUs (AMD EPYC)."]}